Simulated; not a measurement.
{"formula": "SiS2", "space_group": "P-3m1", "property": "band gap", "method": {"name": "HSE06, without phonons or spin–orbit coupling, but for the values that name the coupling", "program": "dft", "known_error": "In our tests on 150 semiconductors to which it gave 1 to 4 eV, HSE06 missed the measured gap by 0.3 eV on average, and was up to about 1 eV too narrow in ionic ones."}, "notes": ["HSE06's band edges were sought on its k-mesh, at points where the ground state's bands lie at or near their edges, and where its own levels pointed to a narrower gap. So a place that symmetry doesn't fix is usually taken from those bands, and is only rough.", "Coordinates of k are in the reciprocal axes of the conventional cell."], "caution": "The crystal's structure or ground state is in some doubt; see the notes after the results.", "structure": {"cell": {"a": 3.281, "c": 5.894}, "sites": [["Si", "1a", 0, 0, 0], ["S", "2d", "1/3", "2/3", 0.2229]], "relaxed_in": "r²SCAN+rVV10", "starting_structure": "a calculated one from the Open Quantum Materials Database"}, "values": {"band_gap_eV": 2.22, "gap_type": "indirect", "valence_top_at": "near k = (0.14, 0, 0.07)", "conduction_bottom_at": "near k = (0, 0.49, 0.18)", "least_direct_gap_eV": 2.85, "least_direct_gap_at": "M", "band_gap_with_spin_orbit_eV": 2.21}, "ground_state": {"method": "r²SCAN+rVV10", "program": "dft", "energy_above_hull_meV_per_atom": 98, "band_gap_eV": 1.7, "magnetic_order": "none"}, "notes_on_the_results": {"notes": ["The gap with spin–orbit coupling is HSE06's, less the 0.01 eV that the coupling takes from the gap in r²SCAN on this structure.", "The remaining notes are on the crystal's structure and ground state.", "The crystal lies 98 meV per atom above another structure of this formula, one from the Materials Project in space group P2_1/c."]}, "run_times": {"this_property": ["HSE06 single point with band energies (3 atoms, 196 k-points, bands at 4 k-points): 7 s on 16 vCPUs (AMD EPYC).", "r²SCAN single point, 2 runs (3 atoms): 4 s (196 k-points) and 5 s (847 k-points) on 4 vCPUs (AMD EPYC).", "r²SCAN single point with band energies, 3 runs (3 atoms, 196 k-points): from 4 s (bands at 39 k-points) to 6 s (bands at 141 k-points) on 4 vCPUs (AMD EPYC), summing to 15 s.", "r²SCAN+SOC single point with band energies (3 atoms, 196 k-points, with a search for the band edges over many further k-points): 7 s on 4 vCPUs (AMD EPYC).", "Together these used 3.9 vCPU-minutes.", "Of these, the runs added for a study of the band edges with spin–orbit coupling (methods run: r²SCAN, r²SCAN+SOC) used 2.1 vCPU-minutes.", "A calculation may also rest on runs that weren't added for it."]}}